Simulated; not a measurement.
{"formula": "CrIr", "space_group": "Cmmm", "property": "plasma frequency and Fermi velocity", "method": {"name": "r²SCAN", "program": "The DFT code and BoltzTraP2 26.3.1", "known_error": "In our tests on 28 metals, its plasma frequencies missed the measured ones by 13% in the median and were mostly too high, most of all in the magnets Fe and FeSn, at 1.7 and 2.6 times the measured."}, "notes": ["BoltzTraP2 interpolated the bands from 308 irreducible k-points. The sums over the Fermi surface are at 300 K, without spin–orbit coupling. The plasma frequency is Drude's, unscreened. All electrons are taken to have one mean free path λ, which isn't calculated. Correlations that make electrons heavier are left out.", "These are the figures of the magnetic order that is given, and can change much with that order.", "The remaining notes are on the crystal's structure and ground state.", "r²SCAN can give a metal moments that are too large, or that the real one lacks, and can choose the wrong order."], "values": {"plasma_frequency_eV": 3.57, "rms_fermi_velocity_1e5_m_per_s": 3.4, "resistivity_times_mean_free_path_1e-16_ohm_m2": 15.5, "lowest_plasma_frequency_eV": 2.58, "highest_plasma_frequency_eV": 4.26, "resistivity_times_mean_free_path_along_best_axis_1e-16_ohm_m2": 10.9, "resistivity_times_mean_free_path_along_worst_axis_1e-16_ohm_m2": 24.8}, "structure": {"cell": {"a": 5.726, "b": 6.772, "c": 2.772}, "sites": [["Cr", "4g", 0.2084, 0, 0], ["Ir", "4j", 0, 0.2861, 0.5]], "relaxed_in": "r²SCAN", "starting_structure": "a calculated one from the Alexandria database"}, "ground_state": {"method": "r²SCAN", "program": "dft", "energy_above_hull_meV_per_atom": 0, "magnetic_order": "antiferromagnetic"}, "notes_on_the_results": {"notes": ["The plasma frequency is 4.26 eV along b, 3.66 along c and 2.58 along a, with a root mean square of 3.57. On their own k-mesh, these sums have 0.57 states per eV and atom at the Fermi level.", "The resistivity times λ is 10.9 × 10⁻¹⁶ Ω m² along b, 16.2 along c and 24.8 along a, with a harmonic mean of 15.5."]}, "run_times": {"this_property": ["r²SCAN single point with band energies, 3 runs (8 atoms, 10×10×10 k-mesh, spin-polarised): from 30 s (bands at 125 k-points) to 44 s (bands at 320 k-points) on 16 vCPUs (Intel Xeon), summing to 1.8 min.", "BoltzTraP2, band interpolation and Boltzmann transport, 2 runs (8 atoms, 16 bands): 7 s (125 irreducible k-points) and 9 s (308 irreducible k-points) on 4 vCPUs (AMD EPYC).", "Together these used 29 vCPU-minutes."]}}